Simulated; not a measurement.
{"formula": "Cd2Sn2AsP3", "space_group": "C2", "property": "point defect", "of": {"defect": "O on As's site"}, "method": {"name": "r²SCAN+rVV10 supercell at one k-point, searched from several starting structures in PBEsol, corrected for its size, and set against HSE06's band edges", "program": "VASP 6.6.1, with our DFT code for the band edges and the permittivity, and pydefect 0.10.1 for the correction"}, "notes": ["Charges from +1 to −3 were calculated, in a supercell of 48 atoms whose images lie 11.1 Å apart. There, at one mean-value k-point, away from Γ, VASP relaxed 19 defect structures with PBEsol, and then, with r²SCAN+rVV10, the best at each charge that the defect held. A relaxation stops, often at its first step in the second functional, once it is predicted to gain under 4 meV more in the first or 8 meV in the second, and that gain is counted. One that runs out of steps may have up to 50 meV left. The size correction (after Kumagai and Oba) uses a static permittivity of 13.9 to 14.3 by axis.", "O₂ is taken as no richer than at 1000 K and 1 bar, and all else is at 0 K.", "Only the nearest neighbours are listed, so longer bonds may be left out."], "caution": "Some of these results are doubtful; see the notes after them.", "values": {"host_band_gap_eV": 0.97, "stable_charges": [1, -1], "further_charges_may_be_stable": true, "transition_levels": [{"charges": "+1/-1", "above_valence_band_eV": 0.76, "below_conduction_band_eV": 0.21}], "formation_energy_with_fermi_level_at_valence_band_top_eV": {"+1": 1.29, "0": 2.13, "-1": 2.81, "-2": 4.62}, "formation_energy_with_fermi_level_in_mid_gap_eV": 1.78, "growth_for_these_energies": {"favours_the_defect": "most", "chemical_potentials_from_elements_at_0_K_eV": {"O": -3.32, "As": -0.35}, "in_equilibrium_with": ["elemental Sn", "solid CdSnAs₂ from the Materials Project", "solid CdSnP₂ from the Materials Project", "solid Cd₃As₂ from the Materials Project", "solid Cd₂P₂O₇ from the Materials Project"]}, "capture_of_a_carrier": {"charge_before": -1, "captures": "hole", "zero_phonon_line_eV": 0.69, "relaxation_energy_eV": 0.24, "mean_phonon_energy_meV": 25, "huang_rhys_factor": null, "classical_barrier_to_nonradiative_capture_eV": 0.2, "emission_peak_if_radiative_eV": 0.45, "emission_width_at_300_K_eV": 0.27}}, "structure": {"cell": {"a": 13.079, "b": 5.939, "c": 5.977, "beta": 116.97}, "sites": [["Cd", "4c", 0.1297, 0, 0.8697], ["Sn", "4c", 0.1256, 0.511, 0.3785], ["As", "2a", 0, 0.2561, 0], ["P", "2b", 0, 0.751, 0.5], ["P", "4c", 0.2505, 0.2596, 0.7409]], "relaxed_in": "r²SCAN+rVV10", "starting_structure": "a calculated one from the Open Quantum Materials Database"}, "ground_state": {"method": "r²SCAN+rVV10", "program": "our DFT code", "energy_above_hull_meV_per_atom": 2, "magnetic_order": "none"}, "notes_on_the_results": {"notes": ["Aligned by the mean electrostatic potential, HSE06's valence-band top lies 0.22 eV below r²SCAN+rVV10's, and its conduction-band bottom 0.15 eV above r²SCAN+rVV10's, whose gap is 0.60 eV with the supercell's settings. These values leave out spin–orbit coupling, which narrows the ground state's gap by 0.02 eV. Unless it is said below, a deep level stays put while those edges move, so its depth changes by that edge's shift.", "The level (+1/−1) takes more than one electron at once, but there the charge 0 lies 0.07 eV higher, so near that a negative U isn't shown.", "At a charge of +1, it has 2 Sn at 2.11 Å and 1 Cd at 2.81 Å, where As had 2 Sn at 2.60 Å and 2 Cd at 2.64 Å (of which 1 Cd is now 2.86 Å away), and lies 0.5 Å off the site. At a charge of −1, it has 2 Sn at 2.01 to 2.74 Å and 2 Cd at 2.31 Å, where As had 2 Sn at 2.60 Å and 2 Cd at 2.64 Å, and lies 0.7 Å off the site.", "These energies put the crystal 2 meV per atom above its competing phases of other formulas, which is within the functional's error, so it is taken as level with them, which narrows the chemical potentials' range or fixes them.", "At a charge of −1 the defect can capture a hole from the valence-band top, which frees 0.69 eV. The atoms then move, by 5.8 amu^½ Å in mass-weighted distance, and give 0.24 eV to phonons, so the emission peaks at 0.45 eV. Of that relaxation, 0.03 eV is the correction for the cell's size, mostly for the ions' polarisation beyond it. The motion and its forces are only those within the cell. By the forces that set off that motion, the phonons' mean energy is 25 meV, and so the Huang–Rhys factor is 9.8. That makes the band 0.18 eV wide at half its height in the cold, and 0.27 eV at 300 K. The two states' parabolas cross 0.20 eV up, which is the classical barrier to capture without light. Any error in HSE06's gap passes into these energies. This capture is at the level (0/−1), 0.69 eV above the valence-band top and 0.28 eV below the conduction-band bottom. That isn't among the levels above, since the state at a charge of 0 misses being stable by 0.07 eV where it comes nearest. In that state, with one unpaired electron and 40% of the atoms' spin on two Sn and one P, it has 2 Sn at 2.15 to 2.22 Å and 2 Cd at 2.47 Å, where As had 2 Sn at 2.60 Å and 2 Cd at 2.64 Å, and lies 0.3 Å off the site. Stiff modes rule the phonons' mean energy, and far softer ones the atoms' motion, so that Huang–Rhys factor can't be trusted. In our tests in GaN, this method's emission peaks were 0.15 to 0.9 eV too low.", "With the Fermi level at the valence-band top, the formation energy is 6.33 eV at a charge of −3. By these runs that charge is never stable, and in a larger cell the defect may not keep it.", "The remaining notes are on the crystal's structure and ground state.", "At its size, the gap in r²SCAN+rVV10 is typically 20 to 40% too narrow, by our tests, and can be under half the real one."], "on_the_method": {"known_error": "Twenty donors' levels were 0.15 eV from measured ones on average, but the seven deeper than 0.1 eV were 0.4 off and the worst 1.4; formation energies were 0.5 eV off for Schottky and Frenkel pairs, nearly all in halides, and a like calculation of neutral oxygen vacancies was 0.8 eV off."}}, "run_times": {"this_property": ["Our DFT code, r²SCAN single point, 2 runs (8 atoms): 12 s (48 k-points) and 27 s (200 k-points) on 4 vCPUs.", "Our DFT code, r²SCAN single point with band energies, 2 runs (8 atoms, 128 k-points): 17 s (bands at 5 k-points) and 34 s (bands at 194 k-points) on 4 vCPUs (Intel Xeon 6975P-C).", "Our DFT code, HSE06 single point (8 atoms, 75 k-points): 68 s on 16 vCPUs (AMD EPYC).", "Our DFT code, r²SCAN single point with band energies (8 atoms, 5×5×5 k-mesh, bands at 4 k-points): 10 s on 4 vCPUs (Intel Xeon 6975P-C).", "Our DFT code, r²SCAN DFPT Γ-point phonons, permittivity and Born charges with their ground state (8 atoms, 200 k-points, further k-points of its own for the field's response): 20 min on 4 vCPUs (Intel Xeon Platinum 8259CL).", "pydefect, finite-size charge corrections, 21 runs: 2 to 4 s each on 4 vCPUs, summing to 66 s.", "Its runs, timed or not, include those on the perfect crystal, and any on an element, but not those behind its hull of competing phases."]}}